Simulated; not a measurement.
{"formula": "Cs2Ac2PaS6", "space_group": "C2/m", "property": "magnetic ordering temperature, exchange couplings and magnons", "method": {"name": "r²SCAN+rVV10 fit to collinear orders' energies, with a classical Monte Carlo", "program": "The DFT code and UppASD 6.0.2", "known_error": "Our tests had too few crystals with such spins to give its error."}, "notes": ["These values belong to the calculated collinear order, which may well not be the real one, and another order would have others.", "The couplings are from the energies of collinear orders, with the relaxed crystal held. 10 runs were made, in cells of up to 22 atoms. The k-meshes have 24 to 32 points.", "The Curie–Weiss temperature is much rougher than an ordering temperature, and can have the wrong sign where couplings compete.", "With the same couplings, quantum spins S would have mean-field and Curie–Weiss temperatures (S + 1)/S times as large as these classical ones.", "The remaining notes are on the crystal's structure and ground state.", "Few compounds of Pa have been made, so a missing competing phase is likelier than usual.", "A partly filled 5f shell has several states in r²SCAN, and a calculation can end in one that is up to 0.1 eV per atom above the lowest, with another gap and another ranking of the magnetic orders.", "r²SCAN puts the filled 5f levels of protactinium too high and the empty ones too low, so the real gap may be much wider than r²SCAN's.", "With spin–orbit coupling a gap in r²SCAN+rVV10 is usually too narrow, so it needn't be nearer the real one than the gap without.", "r²SCAN+rVV10 can choose the wrong magnetic order, or give one to a crystal that really has none."], "caution": "Some of these results are doubtful; see the notes after them.", "structure": {"cell": {"a": 7.528, "b": 12.892, "c": 8.509, "beta": 107.23}, "sites": [["Cs", "4g", 0, 0.1706, 0], ["Ac", "4h", 0, 0.3347, 0.5], ["Pa", "2c", 0, 0, 0.5], ["S", "4i", 0.2434, 0, 0.3146], ["S", "8j", 0.2165, 0.1566, 0.6842]], "relaxed_in": "r²SCAN+rVV10", "starting_structure": "a calculated one from the Alexandria database"}, "values": {"curie_temperature_K": null}, "ground_state": {"method": "r²SCAN+rVV10", "program": "dft", "energy_above_hull_meV_per_atom": 53, "magnetic_order": "ferromagnetic", "kind_of_order_is_decided_in_this_method": false}, "notes_on_the_results": {"notes": ["Because of the f moments of Pa, none of the figures below is given as a value.", "They are fitted to E = −Σ J e·e over pairs of unit vectors, so a positive J favours parallel spins. There are 3 couplings, out to 8.5 Å, which take in those of longer bonds. The fit misses the energies by 0.00 meV per spin, where those energies span 1.5 meV per spin. The spins are Pa 1.0 μB, by the orders' net moments. Spin–orbit coupling is left out, and the functional describes the f moments of Pa badly, so what follows may be far from the truth.", "The chief couplings in meV, each with the first atom's number of such neighbours: Pa–Pa +0.36 (4 at 7.46 Å), +0.25 (2 at 7.53 Å), +0.02 (2 at 8.51 Å).", "All of one atom's couplings add up to: Pa +1.97 meV.", "In the model this order is stable against every small turn, so no spiral, canting or other order lies lower.", "In a classical Monte Carlo (UppASD) it orders at 4.5 K, against 7.6 K in mean field. The Curie–Weiss temperature is +7.6 K for these classical spins.", "Magnons, by UppASD's linear spin-wave theory without anisotropy: their band is 6.0 meV wide, and the stiffness D of ħω = Dq² is 19 meV Å², the geometric mean of three principal values that run from 2.3 to 59. That is an exchange stiffness A of 0.02 pJ/m.", "The remaining notes are on the crystal's structure and ground state.", "The ground state's moments on protactinium are the spins alone, without the orbital moments that spin–orbit coupling brings. The real moments on protactinium, and their order, may be quite different, or they may vanish.", "The magnetic order is undecided, since the lowest states are too close to rank with confidence. The spins lie 7.5 Å or more apart and hardly couple, so they would be paramagnetic at all but the lowest temperatures."]}, "run_times": {"this_property": ["r²SCAN+rVV10 single point, 10 runs (22 atoms, spin-polarised): from 47 s to 3.0 min (both of those: 32 k-points) on 16 vCPUs, summing to 17 min.", "UppASD, classical Heisenberg Monte Carlo temperature scan with the model's ground state and spin waves (1 spin and 4 couplings per cell, supercells of some thousands of spins): 21 s on 16 vCPUs (AMD EPYC).", "Together these used 4.6 vCPU-hours."]}}